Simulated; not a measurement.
{"formula": "HgCoNpO6", "space_group": "P-31c", "property": "spin–orbit splittings at the band edges", "method": {"name": "r²SCAN with spin–orbit coupling", "program": "dft", "known_error": "In our tests on 11 semiconductors with no atom heavier than tellurium, r²SCAN's split-off energies were typically 5% under the measured ones (in Carrier and Wei, arXiv:cond-mat/0403409), while its gaps are usually too narrow, and its spin splittings have had only one test against measurement (Sakano et al., arXiv:1205.3005)."}, "notes": ["The bands, and so the gap, were made self-consistent with spin–orbit coupling, with no atom moved.", "The remaining notes are on the crystal's structure and ground state.", "The ground state's two gaps alone don't show whether spin–orbit coupling has inverted the bands.", "In a compound of low-spin Fe, Co or Ni without moments, the gap in r²SCAN+U can be too wide as well as too narrow.", "With spin–orbit coupling a gap in r²SCAN+U is usually too narrow, unless the bands are inverted, so it needn't be nearer the real one than the gap without."], "structure": {"cell": {"a": 5.176, "c": 9.882}, "sites": [["Hg", "2b", 0, 0, 0], ["Co", "2c", "1/3", "2/3", 0.25], ["Np", "2d", "2/3", "1/3", 0.25], ["O", "12i", 0.0159, 0.3705, 0.1432]], "relaxed_in": "r²SCAN+U (U = 2.3 eV on Co)", "starting_structure": "a calculated one from the Alexandria database"}, "values": {"r²SCAN_gap_without_the_coupling_eV": 0.14, "r²SCAN_gap_with_the_coupling_eV": 0.0}, "ground_state": {"method": "r²SCAN+U", "program": "dft", "energy_above_hull_meV_per_atom": 104, "magnetic_order": "none"}, "notes_on_the_results": {"notes": ["With the coupling any gap is under 0.05 eV in this functional, so there are no band edges to tell of.", "HSE06 with the coupling keeps a gap, of 1.63 eV."]}, "run_times": {"this_property": ["r²SCAN single point, 2 runs (18 atoms): 5 s (48 k-points) and 10 s (196 k-points) on 4 vCPUs (AMD EPYC).", "r²SCAN single point with band energies (18 atoms, 144 k-points, bands at 72 k-points): 7 s on 16 vCPUs (AMD EPYC).", "r²SCAN single point with band energies (18 atoms, 144 k-points, bands at 3 k-points): 10 s on 4 vCPUs (AMD EPYC).", "r²SCAN+SOC single point with band energies (18 atoms, 75 k-points, with a search for the band edges over many further k-points): 77 s on 16 vCPUs (AMD EPYC).", "Together these used 24 vCPU-minutes."]}}